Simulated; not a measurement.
{"formula": "Er2CoSi2", "space_group": "C2/m", "property": "electric field gradients and quadrupole couplings", "method": {"name": "r²SCAN", "program": "our DFT code", "known_error": "In our tests on 74 crystals, none a known magnet or with a U, 83 quadrupole couplings lay typically 10% from the measured ones, but small ones can be far off, and in four salts with nearly degenerate d orbitals Fe's Mössbauer splittings were mostly 1.6 to 3 times too large."}, "notes": ["The gradients are for atoms at rest. Vzz is the tensor's principal value of largest size. A coupling is the size of eQVzz/h, for the isotope's tabulated quadrupole moment Q (Stone, IAEA, INDC(NDS)-0833, 2021). A site's number counts its element's sites in the structure's order.", "In our tests on five metals of lanthanides with 4f in the core, each relaxed in both codes, our DFT code's and VASP's gradients at atoms other than the lanthanide and Pt differed by up to a quarter, and small ones and their asymmetries by more.", "Any hyperfine field from the 4f moments of Er is left out.", "The remaining notes are on the crystal's structure and ground state.", "Er is calculated as trivalent, with its 4f electrons held in the core, so their moment and levels are left out. Its PAW file is pslibrary's, regenerated with an added f projector that was set by agreement with VASP.", "r²SCAN puts the magnetic metals Cr, Fe and Co too low in energy beside many of their compounds, so one that has been made can seem unstable, most of all where that element is among its competing phases.", "r²SCAN can give a metal moments that are too large, or that the real one lacks, and can choose the wrong order."], "caution": "Some of these results are doubtful; see the notes after them.", "structure": {"cell": {"a": 10.217, "b": 4.126, "c": 9.884, "beta": 119.07}, "sites": [["Er", "4i", 0.0025, 0, 0.3288], ["Er", "4i", 0.1876, 0, 0.1037], ["Co", "4i", 0.2713, 0, 0.6265], ["Si", "4i", 0.349, 0, 0.4346], ["Si", "4i", 0.4964, 0, 0.1254]], "relaxed_in": "r²SCAN", "starting_structure": "a measured one from the Crystallography Open Database"}, "values": {"sites": {"Er1": {"Vzz_1e21_V_per_m2": null}, "Er2": {"Vzz_1e21_V_per_m2": null}, "Co": {"Vzz_1e21_V_per_m2": 5.18, "asymmetry": 0.8, "isotope": "59Co", "quadrupole_coupling_size_MHz": 52.6, "highest_NQR_line_MHz": 10.5}, "Si1": {"Vzz_1e21_V_per_m2": 3.27, "asymmetry": 0.67}, "Si2": {"Vzz_1e21_V_per_m2": 3.19, "asymmetry": 0.35}}}, "ground_state": {"method": "r²SCAN", "program": "our DFT code", "energy_above_hull_meV_per_atom": 3, "magnetic_order_without_4f_moments": "ferrimagnetic"}, "notes_on_the_results": {"notes": ["In 10²¹ V/m², Vzz comes out as −3.52 (asymmetry 0.60) at Er1 and +8.96 (asymmetry 0.89) at Er2. That isn't given as a value, since the 4f electrons are frozen as a round shell, which leaves out their own gradient.", "By Löwdin's projections, Co's d orbitals hold 7.91 electrons, and dxy + dx²−y² − (dxz + dyz)/2 − dz² is +0.12, with z along the axis of Vzz. These counts move charge from anions to cations, so they compare only between sites with like neighbours, and to about 0.03 electron. A positive imbalance makes Vzz more positive, but uneven p orbitals, which aren't counted, often outweigh it.", "At Si1 and Si2, a coarser mesh of k-points may change the gradient by up to a quarter, or by 0.04 × 10²¹ V/m² where it is small.", "The gradients are those of the magnetic state, whose order, uneven filling of the orbitals or slight distortion can give a site a gradient or an asymmetry that the structure's symmetry forbids. Where it makes a site's atoms differ, the largest is given. Vzz runs from −5.11 to +5.18 at Co, from −3.52 to −2.88 at Er1 and from −6.76 to +8.96 at Er2. An NQR line leaves out the hyperfine field of that order, which would split it.", "Where the asymmetry is near 1, Vzz's sign and axis say little.", "The remaining notes are on the crystal's structure and ground state.", "In its magnetic order, a distortion shifts atoms by up to 0.03 Å, which is averaged out in the structure that is given."]}, "run_times": {"this_property": ["Our DFT code, r²SCAN single point with electric field gradients, 2 runs (20 atoms, spin-polarised): 91 s (270 k-points) and 2.1 min (540 k-points) on 16 vCPUs (AMD EPYC).", "Our DFT code, r²SCAN single point (20 atoms, 270 k-points, spin-polarised): 1.8 min on 16 vCPUs (AMD EPYC).", "Together these used 87 vCPU-minutes."]}}